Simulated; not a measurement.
{"formula": "LaCoIrO6", "space_group": "P312", "property": "relaxed structure and formation energy", "method": {"name": "r²SCAN+U (U = 2.3 eV on Co)", "program": "our DFT code", "known_error": "On oxides and halides with a U in our tests, it missed measured formation enthalpies by 0.03 eV per atom and volumes by 1% on average. Its competing phases and elements may have used any of our builds. Put on one zero, their energies agreed within 0.13 meV per atom in nine of ten, but about one magnetic run in fifty ended in another state."}, "notes": ["A learned potential took the relaxation's first steps, and DFT finished it. No distortion of lower symmetry was looked for, except any that an order of spins or orbitals brings, so the crystal may be unstable against one.", "The values with spin–orbit coupling rest on a further run, with no atom moved and the spins started along c. All the others leave it out. In our tests on six compounds, our DFT code and VASP differed by 0.01 eV per atom on average in the coupling's effect on the formation energy.", "The hull is built from a list of measured and predicted phases of these elements, in the same method. Most of those were relaxed by a learned potential and then loosely by DFT, which in a few left the potential's cell as it was.", "The energies of the metals with a U, and of O₂, F₂ and Cl₂, each have a shift that is fitted to measured formation enthalpies.", "The formation energy is relative to double hcp La, Co's fitted energy, fcc Ir and O₂'s fitted energy.", "Our list of phases has no other structure of this formula, so none was compared.", "Its gap is called direct or indirect in the zone of the magnetic cell, which is 4 times as large as the crystal's primitive cell and folds its bands.", "The magnetic orders were compared without spin–orbit coupling, which is strong on Ir, and can change which is lowest.", "r²SCAN+U can choose the wrong magnetic order, or give one to a crystal that really has none."], "caution": "Some of these results are doubtful; see the notes after them.", "values": {"formation_energy_eV_per_atom": -1.801, "energy_above_hull_meV_per_atom": 8, "band_gap_eV": 0.62, "gap_is_direct": true, "least_direct_gap_eV": 0.62, "density_g_per_cm3": 7.01, "volume_Å3_per_atom": 12.79, "magnetic_order": "antiferromagnetic", "net_moment_μB_per_formula_unit": 0.0, "formation_energy_with_spin_orbit_eV_per_atom": -1.812, "band_gap_with_spin_orbit_eV": 0.53, "dimensions_of_bonding": 3, "is_polar": false, "nearest_neighbours_Å": {"Co–O": 1.9, "Ir–O": 1.93, "La–O": 2.43}, "neighbours": {"La": "6 O at 2.43 Å [LaO₆ octahedron, angles 84 to 97°]", "Co": "6 O at 1.90 Å [CoO₆ octahedron, angles 81 to 95°]", "Ir": "6 O at 1.93 Å [IrO₆ octahedron, angles 80 to 95°]", "O": "1 Co at 1.90 Å, 1 Ir at 1.93 Å (Co–O–Ir 99°) and 1 La at 2.43 Å"}, "shortest_distances_of_other_pairs_Å": {"Co–Ir": 2.92, "La–Co": 3.91, "La–Ir": 3.91}, "lowest_mixture_of_other_formulas": [{"formula": "La2IrO6", "space_group": "P2_1/c", "share_of_atoms": 0.5, "formation_energy_eV_per_atom": -2.573, "structure_is_from": "Alexandria"}, {"formula": "CoIrO4", "space_group": "I4_1md", "share_of_atoms": 0.333, "formation_energy_eV_per_atom": -1.057, "structure_is_from": "Alexandria"}, {"formula": "Co3O4", "space_group": "Fd-3m", "share_of_atoms": 0.13, "formation_energy_eV_per_atom": -1.309, "structure_is_from": "the Materials Project"}, {"formula": "O2", "share_of_atoms": 0.037}], "energy_above_that_mixture_meV_per_atom": 8}, "structure": {"cell": {"a": 5.053, "c": 5.208}, "sites": [["La", "1a", 0, 0, 0], ["Co", "1d", "1/3", "2/3", 0.5], ["Ir", "1f", "2/3", "1/3", 0.5], ["O", "6l", 0.0035, 0.3724, 0.7028]], "relaxed_in": "r²SCAN+U (U = 2.3 eV on Co)", "before_relaxation": {"source": "a calculated one from the Alexandria database", "space_group": "P312", "cell": {"a": 5.11, "c": 5.193}, "sites": [["La", "1a", 0, 0, 0], ["Co", "1d", "1/3", "2/3", 0.5], ["Ir", "1f", "2/3", "1/3", 0.5], ["O", "6l", 0.006, 0.3739, 0.7052]]}}, "notes_on_the_results": {"notes": ["Through its 6 O, La shares corners with 6 Co and 6 Ir. Through its 6 O, Co shares edges with 3 Ir, and corners with 6 La. Through its 6 O, Ir shares edges with 3 Co, and corners with 6 La.", "The relaxed crystal is itself among the listed phases, one from Alexandria.", "The magnetic order is undecided, since the states that were compared may fill their orbitals differently.", "In its magnetic order, a distortion shifts atoms by up to 0.01 Å, which is averaged out in the structure that is given.", "Occupations of the d shells' natural orbitals, out of 1 for each spin, with U = 2.3 eV on Co: Co, majority 0.99 × 2, 0.98, 0.34, 0.32 and minority 0.99, 0.98, 0.97, 0.34, 0.33.", "The crystal has moments on Ir, which has no U, and in our tests on such compounds the gap in r²SCAN+U was typically a third of HSE06's."]}, "run_times": {"relaxation_and_ground_state": ["The learned potential PET-OMat, first guess at the structure, which DFT may not use (9 atoms): 11 s on 4 vCPUs (AMD EPYC).", "Our DFT code, r²SCAN+U single point, 17 runs: from 10 s (9 atoms, 5×5×5 k-mesh, light settings) to 37 s (9 atoms, 81 k-points, spin-polarised) on 4 vCPUs (AMD EPYC), summing to 5.6 min.", "Our DFT code, r²SCAN+U single point, 6 runs (spin-polarised): from 13 s (18 atoms, 96 k-points, light settings) to 1.9 min (36 atoms, 128 k-points) on 16 vCPUs (AMD EPYC), summing to 4.2 min.", "Our DFT code, r²SCAN+U relaxation, 3 runs (spin-polarised, 5 steps): from 21 s (9 atoms, 375 k-points) to 66 s (36 atoms, 48 k-points) on 16 vCPUs (AMD EPYC), summing to 2.0 min.", "Our DFT code, r²SCAN+U single point, 4 runs (spin-polarised): from 29 s (9 atoms, 150 k-points, light settings) to 1.8 min (9 atoms, 81 k-points) on 4 vCPUs (AMD EPYC), summing to 4.2 min.", "Our DFT code, r²SCAN+U search for the lowest filling of the orbitals (9 atoms, 3×3×3 k-mesh, spin-polarised, light settings): 80 s on 4 vCPUs (AMD EPYC).", "Our DFT code, r²SCAN+U single point with band energies, 3 runs (36 atoms, spin-polarised): from 40 s (32 k-points, bands at 11 k-points) to 4.0 min (128 k-points, bands at 100 k-points) on 16 vCPUs (AMD EPYC), summing to 6.5 min.", "Our DFT code, r²SCAN+U+SOC single point with band energies (36 atoms, 32 k-points, bands at 11 k-points): 12 min on 16 vCPUs (AMD EPYC).", "Together these used 7.2 vCPU-hours."]}}